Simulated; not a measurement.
{"film": "amorphous In–Ga–Zn oxide (In:Ga:Zn = 1:4:1)", "defect": "one added H", "method": "Plane-wave PAW DFT in VASP 6.6.1, with the potentials In_d, Ga_d_GW, Zn, O and H, at 450 eV, in a periodic amorphous cell of about 72 metal atoms, made self-consistent at the one k-point (¼, ¼, ¼). Each run begins with a rough one in PBEsol, which in a charged cell gives a BRMIX warning, as it starts from neutral atoms. Every run is a single point at a structure that r²SCAN relaxed in our DFT code, in a cell that a learned potential had quenched. A defect's structure is a minimum from a search about one site. It needn't be the lowest there, nor its charge the stable one. The cell has one defect for about 100 O, and a uniform background cancels any charge. Its O are matched to the perfect film's by the least movement, which also names any vacant site, and a distance from the defect is from the nearest of that site and its H. r²SCAN and LAK are meta-GGAs, and HSE06 is a screened hybrid. A shift is a core electron's binding energy, as XPS sees it, less its element's mean in the perfect cell. An initial-state shift has no hole, and is that of the depth of r²SCAN's 1s level, for the metals too. A shift with the hole comes from the cost in total energy of taking an electron from one atom's O 1s, In 3d, Ga 2p or Zn 2p shell and out of the cell, while the valence electrons relax, without spin, and the atoms and the other core electrons are held. That cost less the 1s level's depth is set against its mean over eight O, or two atoms of that metal, drawn at random from the perfect cell, and the difference is added to the initial-state shift. A defect's cell is aligned with the perfect one on the levels of the half of the atoms that lie furthest from the defect. The atoms described are any hydroxyl's O, the nearest metal to any H on metal and, where electrons are trapped, the nearby metal or pair of metals whose spheres gain most s electrons in r²SCAN. Beside an H, those must also match the metals that hold the electrons in our DFT code. If that leaves no O or no metal, the most changed one is added, which is that within 4 Å whose 1s level the defect moves most, up or down. In, Ga and Zn count as bonded to O within 2.65, 2.35 and 2.5 Å, and to H within 2.45, 2.2 and 2.25, and H to O within 1.3.", "film's_making": "The film is modelled by 8 cubic, periodic and stoichiometric cells of 174 atoms, with no surface and no hydrogen of their own. A learned potential cooled each from a melt, at 10 K/ps from 1,900 to 700 K, at no pressure. r²SCAN relaxed the cells to zero pressure, though a cube keeps a shear stress of about 1 GPa, and aged them: it put a vacancy (neutral, and +2) or a proton at each O, or a hydride beside each metal atom, relaxed, undid that and relaxed again, and kept any form that was over 0.04 eV lower with no O–O or metal–metal bond. A wider search can still find lower ones. A sputtered or ALD film isn't made so, and its structure may differ.", "known_errors": "An initial-state shift can have the wrong sign beside a defect: in our first 450 or so defects, r²SCAN's hole added 0.4 to 1.0 eV at a hydroxyl, and took 0.3 to 1.0 eV from a metal with trapped electrons, 0.2 ± 0.1 from a hydride's metal and 0.1 ± 0.2 from an O beside a vacancy. Beside a charged defect that was alone, with no free carriers, the shifts would be roughly 0.2 eV higher for each positive charge and lower for each negative one, which can be 100% of them, and that isn't added. The few drawn atoms leave the zero of the shifts with a hole unsure by about 0.04 eV, or 8% of a shift of 0.5 eV. In five defects' cells, a cutoff of 600 eV or four k-points moved r²SCAN's shifts by at most 0.01 eV, or 2% of their mean size. Between gases, such shifts were within about 5% of those of PySCF with all electrons, though each metal had only two or three gases. No larger cell was tried, and no second code has repeated a film.", "lab_check": "Against hydroxyls' measured O 1s shifts in eight crystalline hydroxides and oxyhydroxides, r²SCAN's were 14% (0.16 eV) off on average, mostly too small, which passes our bar of 25%. LAK's and HSE06's were 12% off. In amorphous InGaZnO₄, ZnGa₂O₄ and ZnAl₂O₄, seven separations of O 1s from a metal's line, less the same in that metal's own oxide, were 92% (0.23 eV) off in r²SCAN, which misses that bar, though the sources themselves scatter by 0.1 to 0.3 eV. The shifts of metal–metal bonds in GaSe and InSe had the right sign and were 33% too small, but are too few for a test. No shift at a vacancy or a hydride was checked.", "series": "XPS shifts: added H atoms in amorphous In–Ga–Zn oxide (In:Ga:Zn = 1:4:1)", "cell": {"name": "cell 3, site 129", "atoms_with_no_defect": "In12 Ga48 Zn12 O102", "side_Å": 12.95, "film's_density_g/cm³": 5.53}, "charge": "−1", "hydrogen_is": "a hydroxyl", "atoms_within_4_Å_of_the_defect_or_described_below,_by_their_numbers_in_this_cell,_xyz_in_Å": "H 174: 0.00 0.00 0.00; O 86: -0.12 0.99 0.08; O 88: 0.17 -1.61 -0.43; Ga 59: 0.53 1.51 -1.61; Ga 43: -1.92 1.20 0.63; O 110: -2.49 -0.55 0.26; O 129: 2.13 0.11 -1.42; Ga 29: 1.02 -2.00 1.34; Ga 20: -1.65 -2.11 -0.23; O 116: -0.02 0.23 -2.79; Ga 16: 1.03 -1.41 -2.20; O 157: 2.54 -0.96 1.39; Ga 36: 3.20 0.15 0.06; O 158: -1.81 1.83 2.35; O 149: -0.98 2.67 -2.06; O 123: 3.21 1.65 1.23; O 128: -1.36 -3.51 0.94; O 154: -3.33 2.02 -0.28; O 160: -2.94 0.30 -2.56; In 10: -0.99 -2.41 2.95; O 156: 1.55 2.94 -2.11", "about_this_form": ["Its H is bonded as at charge +1, and metals nearby trap the two further electrons. Except in Ga-rich films with no In, such forms nearly always lie over their site's form at +1 in HSE06, even with the Fermi level at the conduction edge.", "The film doesn't go back once this defect is undone, so its changes include a lasting rearrangement."], "atoms": [{"line": "O 1s of atom 86", "is": "a hydroxyl's O", "neighbours_(and_how_many_O_each_metal_has)": "Ga at 1.89 Å (5 O), Ga at 1.90 Å (4 O); H at 1.002 Å", "from_the_defect_Å": 1.0, "in_the_perfect_film": "Ga at 1.87 Å (5 O), Ga at 1.89 Å (4 O), Ga at 1.99 Å (5 O)", "moved_from_there_Å": 0.5, "initial-state_shift_in_r²SCAN_eV": 1.1, "of_which_the_change_from_the_perfect_film_eV": 0.6, "shift_with_the_hole_eV": {"r²SCAN": 1.71, "LAK": 1.83, "HSE06": 1.75}}, {"line": "Ga 2p of atom 29", "is": "a metal with a share of the trapped electrons", "neighbours": "O at 1.85, 1.90 and 2.00 Å; nearest metal In at 2.61 Å", "from_the_defect_Å": 2.61, "in_the_perfect_film": "O at 1.83, 1.83, 1.86 and 1.88 Å; nearest metal Ga at 2.81 Å", "moved_from_there_Å": 0.47, "s_electrons_gained_in_r²SCAN": 0.11, "initial-state_shift_in_r²SCAN_eV": 0.04, "of_which_the_change_from_the_perfect_film_eV": -0.2, "shift_with_the_hole_eV": {"r²SCAN": -0.44, "LAK": -0.47, "HSE06": -0.47}}, {"line": "In 3d of atom 10", "is": "a metal with a share of the trapped electrons", "neighbours": "O at 2.07, 2.19, 2.24 and 2.32 Å; nearest metal Ga at 2.61 Å", "from_the_defect_Å": 3.93, "in_the_perfect_film": "O at 1.99, 2.05, 2.09, 2.14 and 2.55 Å; nearest metal Ga at 3.13 Å", "moved_from_there_Å": 0.75, "s_electrons_gained_in_r²SCAN": 0.08, "initial-state_shift_in_r²SCAN_eV": -0.09, "of_which_the_change_from_the_perfect_film_eV": -0.2, "shift_with_the_hole_eV": {"r²SCAN": -0.58, "LAK": -0.58, "HSE06": -0.63}}], "other_atoms_within_4_Å": {"columns": "the atom (and its neighbours), its distance from the defect in Å, its initial-state shift in r²SCAN, and the change in that from the perfect film, in eV", "rows": ["O 88 (Ga3) 1.67 0.24 0.25", "Ga 59 (5 O) 2.27 -0.08 0.05", "Ga 43 (4 O) 2.35 0.48 0.08", "O 110 (Ga2Zn2) 2.56 0.22 -0.13", "O 129 (InGa3) 2.57 0.27 0.04", "Ga 20 (4 O) 2.69 0.18 -0.07", "O 116 (Ga3) 2.80 -0.53 -0.02", "Ga 16 (6 O) 2.81 -0.24 0.31", "O 157 (InGa2) 3.06 0.21 -0.26", "Ga 36 (4 O) 3.20 0.31 -0.05", "O 158 (InGa2) 3.48 0.23 0.03", "O 149 (Ga3) 3.51 -0.21 0.22", "O 123 (InGa2Zn) 3.81 0.18 0.07", "O 128 (InGa2) 3.88 -0.36 -0.43", "O 154 (Ga2Zn) 3.90 0.27 0.18", "O 160 (Ga2Zn) 3.91 0.02 -0.02", "O 156 (Ga3) 3.94 -0.20 0.17"]}, "initial-state_shifts_in_r²SCAN_of_the_cell's_101_O_other_than_a_hydroxyl's": {"mean_change_from_the_perfect_film_of_the_12_within_4_Å_eV": 0.01, "greatest_eV": {"here": 0.67, "at_the_same_sites_in_the_perfect_film": 0.74}, "number_over_+0.8_eV": {"here": 0, "at_the_same_sites_in_the_perfect_film": 0}}, "rough_addition_to_the_shifts_beside_the_defect_if_it_were_alone,_with_no_background_or_free_carriers,_as_a_point_charge_in_the_film's_calculated_static_permittivity_eV": -0.22, "mean_seconds_for_one_hole_on_16_vCPUs,_with_the_last_two_starting_from_r²SCAN's_orbitals": {"the start in PBEsol": 250, "r²SCAN": 425, "LAK": 432, "HSE06": 2620}, "run_times": ["r²SCAN ground state, with core levels and field gradients, in VASP, 2 runs (174 to 175 atoms): 627 to 761 s each on 16 vCPUs (AMD EPYC, Intel Xeon).", "single points with a core hole in r²SCAN, then LAK, then HSE06, in VASP, 3 runs (175 atoms): 2,882 to 4,258 s each on 16 vCPUs (AMD EPYC, Intel Xeon).", "LAK ground state, with core levels and field gradients, in VASP (175 atoms): 901 s on 16 vCPUs (Intel Xeon).", "HSE06 ground state, with core levels and field gradients, in VASP (175 atoms): 3,050 s on 16 vCPUs (Intel Xeon)."]}